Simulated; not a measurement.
{"formula": "NaPuSnBr6", "space_group": "P-31c", "property": "relaxed structure and formation energy", "method": {"name": "r²SCAN+rVV10", "program": "dft", "known_error": "On compounds of Pa to Cm in our tests, with or without rVV10, it missed over 50 measured formation enthalpies by 0.07 to 0.08 eV per atom and 147 volumes by 2.2% on average."}, "notes": ["A learned potential took the relaxation's first steps, and DFT finished it. No distortion of lower symmetry was looked for, except any that an order of spins or orbitals brings, so the crystal may be unstable against one.", "The values with spin–orbit coupling rest on a further run, with no atom moved and the spins started along c. All the others leave it out. With Pa to Cm we haven't tested the coupling's effect on the formation energy against measurement, and it can differ much between functionals and between programs.", "The hull is built from a list of measured and predicted phases of these elements, in the same method. Most of those were relaxed by a learned potential and then loosely by DFT, which in a few left the potential's cell as it was.", "In our tests the cohesive energies of Th to Cm missed by up to 1 eV per atom.", "The density takes Pu's mass number as 244.", "Through its 6 Br, Na shares edges with 3 Pu, and corners with 6 Sn. Through its 6 Br, Pu shares edges with 3 Na, and corners with 6 Sn. Through its 6 Br, Sn shares corners with 6 Na and 6 Pu.", "Our list of phases has no other structure of this formula, so none was compared.", "A partly filled 5f shell has several states in r²SCAN, and a calculation can end in one that is up to 0.1 eV per atom above the lowest, with another gap and another ranking of the magnetic orders.", "The moments on plutonium are the spins alone, without the orbital moment, which opposes the spin and is usually as large or larger. The real moments on plutonium, and their order, may be quite different, or they may vanish. With five 5f electrons plutonium's real moment is about 1 μB at most, and with six it is zero, so a larger spin here doesn't mean a larger real moment.", "Plutonium has no stable isotope, so this crystal is radioactive.", "With spin–orbit coupling a gap in r²SCAN+rVV10 is usually too narrow, so it needn't be nearer the real one than the gap without.", "r²SCAN+rVV10 can choose the wrong magnetic order, or give one to a crystal that really has none."], "caution": "Some of these results are doubtful; see the notes after them.", "structure": {"cell": {"a": 7.289, "c": 12.883}, "sites": [["Na", "2c", "1/3", "2/3", 0.25], ["Pu", "2d", "2/3", "1/3", 0.25], ["Sn", "2b", 0, 0, 0], ["Br", "12i", 0.0037, 0.3455, 0.624]], "relaxed_in": "r²SCAN+rVV10", "before_relaxation": {"source": "a calculated one from the Alexandria database", "space_group": "P-31c", "cell": {"a": 7.433, "c": 13.056}, "sites": [["Na", "2c", "1/3", "2/3", 0.25], ["Pu", "2d", "2/3", "1/3", 0.25], ["Sn", "2b", 0, 0, 0], ["Br", "12i", 0.0111, 0.3461, 0.6259]]}}, "values": {"formation_energy_eV_per_atom": -1.493, "energy_above_hull_meV_per_atom": 45, "cohesive_energy_eV_per_atom": 3.4, "band_gap_eV": 1.05, "gap_is_direct": true, "least_direct_gap_eV": 1.05, "density_g_per_cm3": 4.85, "volume_Å3_per_atom": 32.93, "magnetic_order": "ferromagnetic", "kind_of_order_is_decided_in_this_method": false, "net_moment_μB_per_formula_unit": 5.0, "formation_energy_with_spin_orbit_eV_per_atom": -1.475, "band_gap_with_spin_orbit_eV": 0.88, "dimensions_of_bonding": 3, "is_polar": false, "nearest_neighbours_Å": {"Pu–Br": 2.87, "Na–Br": 2.91, "Sn–Br": 2.97}, "neighbours": {"Na": "6 Br at 2.91 Å [NaBr₆ octahedron]", "Pu": "6 Br at 2.87 Å [PuBr₆ octahedron]", "Sn": "6 Br at 2.97 Å [SnBr₆ octahedron, angles 86 to 94°]", "Br": "1 Pu at 2.87 Å, 1 Na at 2.91 Å and 1 Sn at 2.97 Å"}, "lowest_mixture_of_other_formulas": [{"formula": "PuBr3", "space_group": "C2/m", "share_of_atoms": 0.444, "formation_energy_eV_per_atom": -1.936, "structure_is_from": "the Materials Project"}, {"formula": "SnBr2", "space_group": "Pnma", "share_of_atoms": 0.333, "formation_energy_eV_per_atom": -0.832, "structure_is_from": "the Materials Project"}, {"formula": "NaBr", "space_group": "Fm-3m", "share_of_atoms": 0.222, "formation_energy_eV_per_atom": -1.8, "structure_is_from": "the Materials Project"}], "energy_above_that_mixture_meV_per_atom": 45}, "notes_on_the_results": {"notes": ["The formation energy is relative to bcc Na, distorted δ-Pu (not its usual form, antiferromagnetic in r²SCAN+rVV10, unlike the real metal), grey Sn and solid Br₂.", "The magnetic order is undecided, since the lowest states are too close to rank with confidence. The spins lie 7.3 Å or more apart and hardly couple, so they would be paramagnetic at all but the lowest temperatures.", "A distortion to a lower symmetry strains the crystal by up to 0.5% and shifts atoms by up to 0.01 Å, which is averaged out in the structure that is given.", "The band gap is direct, at M. Both edges of the gap belong to the majority spin. r²SCAN puts the filled 5f levels of plutonium too high and the empty ones too low, so the real gap may be much wider than r²SCAN's, as it was by 1.5 to 2 eV in our tests of three dioxides."]}, "run_times": {"relaxation_and_ground_state": ["The learned potential PET-OMat, first guess at the structure, which DFT may not use (18 atoms): 7 s on 4 vCPUs (Intel Xeon).", "r²SCAN+rVV10 single point (18 atoms, 18 k-points, spin-polarised): 3.6 min on 4 vCPUs (Intel Xeon).", "r²SCAN+rVV10 single point, 22 runs (spin-polarised): from 29 s (18 atoms, 32 k-points, light settings) to 6.2 min (36 atoms, 45 k-points) on 16 vCPUs, summing to 38 min.", "r²SCAN+rVV10 relaxation, 3 runs (spin-polarised): from 3.3 min (18 atoms, 75 k-points, 5 steps) to 4.9 min (36 atoms, 12 k-points, 5 steps) on 16 vCPUs (Intel Xeon), summing to 13 min.", "r²SCAN+rVV10 single point with band energies, 3 runs (18 atoms, spin-polarised): from 36 s (12 k-points, bands at 14 k-points) to 2.1 min (60 k-points, bands at 58 k-points) on 16 vCPUs, summing to 3.6 min.", "r²SCAN+rVV10+SOC single point with band energies, 2 runs (18 atoms, 12 k-points): 2.2 min (bands at 14 k-points) and 11 min (with a search for the band edges over many further k-points) on 16 vCPUs (AMD EPYC).", "Together these used 18 vCPU-hours."]}}